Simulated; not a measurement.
{"formula": "Li2Ba3V2O7Cl4", "space_group": "C2/m", "property": "effective masses", "method": {"name": "r²SCAN without spin–orbit coupling or phonons, as the bare bands' conductivity masses, averaged over each edge's carriers at 300 K", "program": "The DFT code and BoltzTraP2 26.3.1"}, "notes": ["A carrier's mass is the harmonic mean over directions.", "The distance to the next band is the least at one k-point, among the states within 0.1 eV of the edge.", "A density-of-states mass gives the effective density of states at 300 K, and can lie under the conductivity mass where a band isn't parabolic.", "Values are capped at 50 mₑ. A heavier mass is only rough, and the interpolation's noise can make it far too light.", "Coordinates of k are in the reciprocal axes of the conventional cell.", "The remaining notes are on the crystal's structure and ground state.", "In a chromate or an alkali metal's vanadate, the gap in r²SCAN can be too wide, as four were by 15 to 23% in our tests."], "caution": "Some of these results are doubtful; see the notes after them.", "values": {"electron_mass_mₑ": 10, "electron_masses_by_direction_mₑ": {"along a": 4.9, "along b": 11, "along c": "over 50"}, "electron_density_of_states_mass_mₑ": 5.9, "effective_density_of_conduction_states_at_300_K_per_cm3": 3.6e+20, "conduction_bottom_at": "zone-boundary point k = (0, 0, 0.5)", "distance_to_the_next_conduction_band_eV": 0.02, "hole_mass_mₑ": 37, "hole_masses_by_direction_mₑ": {"along b": 15, "along c": "over 50", "along a": "over 50"}, "hole_density_of_states_mass_mₑ": 14, "effective_density_of_valence_states_at_300_K_per_cm3": 1.4e+21, "valence_top_at": "zone-boundary point k = (0.5, 0.5, −0.5)", "distance_to_the_next_valence_band_eV": 0.11}, "structure": {"cell": {"a": 16.102, "b": 5.779, "c": 14.409, "beta": 90.33}, "sites": [["Li", "4e", 0.25, 0.25, 0], ["Li", "4i", 0.1973, 0, 0.3835], ["Ba", "2a", 0, 0, 0], ["Ba", "2c", 0, 0, 0.5], ["Ba", "4i", 0.3646, 0, 0.7727], ["Ba", "4i", 0.365, 0, 0.2204], ["V", "4i", 0.0032, 0, 0.2484], ["V", "4i", 0.1893, 0, 0.6268], ["O", "4i", 0.0882, 0, 0.6794], ["O", "4i", 0.0872, 0, 0.318], ["O", "4i", 0.1701, 0, 0.5128], ["O", "8j", 0.0022, 0.2327, 0.178], ["O", "8j", 0.242, 0.2352, 0.6647], ["Cl", "4i", 0.185, 0, 0.8794], ["Cl", "4i", 0.1878, 0, 0.1211], ["Cl", "4i", 0.3837, 0, 0.9985], ["Cl", "4i", 0.4957, 0, 0.3847]], "relaxed_in": "r²SCAN", "starting_structure": "a measured one from the Crystallography Open Database"}, "ground_state": {"method": "r²SCAN", "program": "dft", "energy_above_hull_meV_per_atom": 0, "magnetic_order": "none"}, "notes_on_the_results": {"notes": ["Electrons, whose edge lies at the zone-boundary point k = (0, 0, 0.5): 4.88 mₑ along a, 11.1 along b and 260 along c, with a harmonic mean of 10.0. Their density-of-states mass, with all bands and valleys, is 5.94 mₑ. At the edge's own wavevector, the next band lies 0.10 eV higher. Among the states within 0.1 eV of the edge, that vertical distance falls to about 0.02 eV.", "Holes, whose edge lies at the zone-boundary point k = (0.5, 0.5, −0.5): 15.4 mₑ along b, 68 along c and 720 along a, with a harmonic mean of 37.0. Their density-of-states mass, with all bands and valleys, is 14.5 mₑ. At the edge's own wavevector, the next band lies 0.31 eV lower. Among the states within 0.1 eV of the edge, that vertical distance falls to about 0.11 eV."], "on_the_method": {"known_error": "We have no test on bands as narrow as its electrons' and holes', whose masses depend strongly on the functional, and whose real carriers often hop as small polarons."}}, "run_times": {"this_property": ["r²SCAN single point with band energies, 4 runs (36 atoms, 16 k-points): from 16 s (bands at 28 k-points) to 1.7 min (bands at 320 k-points) on 16 vCPUs (AMD EPYC), summing to 3.8 min.", "r²SCAN single point with band energies (36 atoms, 16 k-points, bands at 1 k-point): 21 s on 4 vCPUs (AMD EPYC).", "BoltzTraP2, band interpolation and Boltzmann transport (36 atoms, 12 bands, 108 irreducible k-points): 4 s on 4 vCPUs (AMD EPYC).", "Together these used 63 vCPU-minutes."]}}